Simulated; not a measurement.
{"material": "amorphous SiO₂/largely crystalline HfO₂ with an oxide layer of 50% Gd and 50% Tm", "family": "dipole layers between amorphous silica and largely crystalline hafnia", "design": {"dopant": "Tm", "codopant": "Gd", "share": 50}, "added_cations_1e14_per_cm2": {"Gd": 3.63, "Tm": 3.63}, "method": "Learned potentials made this structure. NEP89 quenched the two films, and PET-MAD relaxed them, and then, with every mass set to 25 u, melted the middle of the stack at 5000 K, held it at 3200 K for 4.5 ps, cooled it to 1400 K in 9 ps and then to 100 K, and relaxed it. r²SCAN in VASP at 420 eV (PAW, Γ point, dipole correction) then relaxed it for up to 12 steps, towards 0.12 eV/Å. Atoms tagged 0 stayed where the potentials put them, and those tagged 2 moved as one body. A threshold shift is the vacuum step of a blank, which is the same stack with a layer of HfO₂, less this stack's. The learned potential is poor for open 4f shells, so it melted Y in place of Gd, and only the DFT relaxation tells the two apart. There Gd is trivalent, with its 4f electrons held in the core, so their levels are left out of the gap. The learned potential is poor for open 4f shells, so it melted Lu in place of Tm, and only the DFT relaxation tells the two apart. There Tm is trivalent, with its 4f electrons held in the core, so their levels are left out of the gap. Our DFT code has no PAW file of Eu, Gd or Yb with 4f in the core, so VASP calculated these cells. The undoped ones are our DFT code's.", "check_against_measurements": "This method missed its check: for six elements, differences between mean shifts were 0.32 V off, where 0.25 was allowed and predicting no change gives 0.44. That supports a large change's direction, and not its size. The other quantities are unchecked. Measured with Gd alone, in other stacks: about −0.35 V from a cap of unknown dose, though +0.11 V without the gate's silicon overlayer (Caraveo-Frescas et al., Applied Physics Letters, 2012). No measured shift was compared for Tm.", "limits": "There is no silicon channel, gate metal or fixed charge, and the layer was put at the interface by hand. The potentials have no explicit long-range electrostatics. PET-MAD's energies favour large dipoles more than r²SCAN's do, so it probably exaggerates differences between layers. The slab's free faces can set its gap. The melt's height is fixed by an assumed volume for each oxide, which the added thickness mostly repeats.", "note": "This is one small glass. Its step scatters from glass to glass by 0.6 to 1.2 V, depending on the layer, so only the mean of many is a prediction. A state's shares are of its weight inside VASP's PAW spheres, and another division would give other shares.", "caution": "Some of these results are doubtful; see the notes after them.", "zero_of_the_shifts": "The blank only adds HfO₂ to HfO₂, which should shift nothing, yet its vacuum step lies 0.26 ± 0.05 V from that of the stack with no layer, for an unknown cause. So the zero of these shifts is unsure by about that much, and those from the blank were mostly more negative than the measured ones.", "threshold_shift_of_all_cells_V": {"mean": -0.281, "standard_error": 0.082, "cells": 128, "mean_from_the_stack_with_no_layer": -0.016}, "r2SCAN": {"vacuum_step_hafnia_less_silica_eV": -1.815, "slab_gap_eV": 3.92, "highest_filled_state_shares": {"Si": 0.0, "O": 0.94, "Hf": 0.02, "Gd": 0.03, "Tm": 0.01}, "lowest_empty_state_shares": {"Si": 0.0, "O": 0.14, "Hf": 0.86, "Gd": 0.0, "Tm": 0.0}, "threshold_shift_V": 0.335, "largest_force_left_eV_per_angstrom": 0.326, "dopants": {"Gd": {"effective_coordination_number": 5.29, "oxygen_bond_angstrom": 2.276, "share_of_its_oxygens_on_Si": 0.54, "share_of_its_oxygens_on_Hf": 0.58}, "Tm": {"effective_coordination_number": 4.91, "oxygen_bond_angstrom": 2.185, "share_of_its_oxygens_on_Si": 0.6, "share_of_its_oxygens_on_Hf": 0.5}}, "Si_O_Si_bridges": 39, "oxygens_on_one_Si": 18, "O_O_bonds": 0}, "structure_from_the_learned_potentials": {"cell_angstrom": [10.5, 10.5, 29.0], "elements": "Si O Si O O O O O O Si O O Si O O O Si O O O Si O O O Si O O O O O Si O Si Si Si Si Si Si O O O O O Si Si O O O Si O O Si O Si Si O O Si O Si O O O O Si O O O O O Si O O Hf O O O O O O O O Hf Hf O Hf O O Hf O O O O O O O O O Hf Hf Hf Hf Hf Hf Hf O Hf O O O O O Hf Hf Hf Hf O O O Hf O O O Hf O O O Hf O O O O O Hf Hf O O O O Hf O Hf O O O Gd Tm O O O Gd Tm O O O Tm Gd O O Tm O O Gd O", "tags": "00101001100001000111111100000101000011100011011011010110011001000110111021122122111211212121211222121211122111121121221122221122221212211212122111111111111111111111", "positions_angstrom": [[4.132, 8.754, 5.771], [2.688, 8.373, 5.07], [3.34, 7.418, 13.019], [7.721, 10.191, 6.133], [10.125, 7.346, 11.426], [3.812, 10.216, 6.379], [1.936, 1.716, 5.89], [4.702, 2.055, 10.052], [5.691, 9.326, 10.609], [5.612, 3.394, 6.483], [0.353, 2.418, 7.98], [10.269, 0.332, 6.486], [8.254, 7.881, 8.307], [9.401, 2.633, 10.182], [8.756, 3.938, 7.742], [3.432, 5.638, 8.19], [9.342, 2.672, 8.573], [2.063, 2.167, 10.548], [8.577, 3.714, 15.782], [6.269, 10.289, 18.771], [4.07, 9.047, 10.598], [4.922, 4.737, 10.343], [8.964, 6.551, 15.125], [1.459, 6.351, 9.874], [0.407, 1.832, 6.441], [3.043, 1.366, 8.159], [9.001, 9.326, 8.29], [4.945, 4.82, 6.06], [0.233, 7.231, 5.391], [3.311, 1.765, 14.454], [9.237, 6.753, 5.829], [3.582, 7.873, 9.597], [8.638, 3.799, 6.115], [2.546, 6.866, 8.814], [3.883, 5.871, 6.635], [1.753, 7.31, 5.917], [0.885, 6.297, 11.403], [7.674, 6.587, 14.135], [5.518, 2.95, 12.887], [9.83, 2.774, 5.614], [2.514, 5.866, 5.739], [5.71, 3.415, 8.087], [1.301, 2.559, 16.182], [1.832, 1.551, 14.97], [7.04, 8.724, 5.913], [6.77, 7.875, 14.454], [8.036, 8.98, 11.828], [8.46, 1.379, 8.095], [5.489, 3.419, 9.69], [7.486, 0.783, 10.816], [4.424, 7.41, 6.659], [8.544, 7.528, 11.35], [5.634, 8.903, 5.109], [7.48, 2.654, 16.475], [8.035, 2.253, 11.113], [9.16, 6.843, 7.452], [8.917, 5.226, 5.402], [3.23, 1.421, 9.765], [8.029, 7.308, 9.811], [3.354, 1.25, 6.591], [6.888, 8.104, 7.435], [0.476, 4.811, 11.791], [7.098, 3.296, 5.818], [4.581, 2.198, 6.079], [8.854, 0.055, 7.245], [3.279, 10.382, 10.245], [7.891, 6.454, 12.445], [1.863, 7.658, 7.536], [3.363, 7.835, 14.583], [0.816, 1.835, 13.72], [6.803, 10.015, 11.575], [8.114, 7.74, 5.167], [9.118, 1.532, 23.876], [9.811, 3.641, 19.931], [2.679, 4.967, 20.377], [6.308, 1.529, 23.926], [9.118, 5.034, 23.874], [7.882, 4.96, 20.379], [1.378, 3.28, 22.115], [3.874, 8.53, 23.877], [2.338, 7.76, 19.875], [3.309, 10.437, 18.23], [9.096, 5.429, 16.83], [10.413, 10.279, 23.503], [5.007, 8.298, 19.726], [3.672, 3.273, 19.825], [3.869, 1.537, 23.872], [7.517, 6.43, 18.115], [7.746, 1.531, 22.403], [1.594, 8.154, 16.949], [3.91, 6.78, 21.918], [7.947, 8.472, 20.084], [9.124, 8.532, 23.877], [3.613, 4.773, 15.395], [0.587, 5.294, 16.949], [3.866, 5.034, 23.878], [6.308, 5.03, 23.928], [3.903, 3.287, 21.917], [6.761, 3.503, 19.285], [5.163, 6.781, 23.503], [2.392, 4.326, 16.734], [2.497, 5.032, 22.401], [1.663, 1.205, 18.047], [8.808, 6.697, 19.733], [3.974, 6.547, 19.794], [6.629, 3.281, 22.114], [10.415, 6.781, 23.499], [9.832, 7.349, 18.044], [5.333, 2.043, 19.781], [8.075, 2.056, 20.108], [3.108, 2.893, 17.946], [9.155, 3.28, 21.92], [5.237, 1.47, 14.054], [1.292, 6.878, 18.395], [7.745, 5.031, 22.403], [4.563, 0.05, 19.761], [9.158, 10.279, 21.919], [1.059, 5.031, 23.925], [0.609, 2.482, 19.151], [6.512, 8.269, 18.253], [1.058, 1.53, 23.93], [6.315, 8.532, 23.929], [6.632, 10.28, 22.111], [5.158, 3.281, 23.501], [8.352, 1.486, 17.156], [5.15, 7.792, 16.902], [6.634, 6.782, 22.117], [5.166, 10.279, 23.501], [1.382, 10.281, 22.115], [3.908, 10.278, 21.92], [2.808, 1.438, 20.246], [9.158, 6.782, 21.917], [9.233, 10.232, 14.908], [2.501, 8.532, 22.403], [2.494, 1.531, 22.404], [0.095, 10.443, 18.175], [3.047, 5.862, 18.0], [1.384, 6.783, 22.109], [1.671, 0.177, 15.868], [10.409, 3.28, 23.503], [6.686, 5.338, 14.407], [7.75, 8.531, 22.404], [1.065, 8.529, 23.926], [0.027, 5.536, 19.775], [6.971, 1.859, 15.103], [3.488, 9.251, 16.262], [10.226, 9.153, 16.523], [8.711, 4.006, 18.313], [6.99, 3.338, 10.511], [4.501, 6.297, 12.985], [8.486, 0.212, 18.95], [7.138, 9.773, 15.256], [3.713, 8.715, 12.136], [8.002, 9.156, 17.158], [8.79, 2.43, 12.522], [4.935, 6.37, 15.195], [5.937, 4.869, 12.23], [1.926, 6.87, 12.491], [6.322, 3.335, 17.341], [0.577, 2.803, 11.752], [6.258, 0.019, 13.015], [5.183, 4.764, 19.633], [9.281, 1.815, 14.586], [5.14, 10.438, 15.511]]}, "structure_after_r2SCAN": {"cell_angstrom": [10.5, 10.5, 29.0], "elements": "Si O Si O O O O O O Si O O Si O O O Si O O O Si O O O Si O O O O O Si O Si Si Si Si Si Si O O O O O Si Si O O O Si O O Si O Si Si O O Si O Si O O O O Si O O O O O Si O O Hf O O O O O O O O Hf Hf O Hf O O Hf O O O O O O O O O Hf Hf Hf Hf Hf Hf Hf O Hf O O O O O Hf Hf Hf Hf O O O Hf O O O Hf O O O Hf O O O O O Hf Hf O O O O Hf O Hf O O O Gd Tm O O O Gd Tm O O O Tm Gd O O Tm O O Gd O", "tags": "00101001100001000111111100000101000011100011011011010110011001000110111021122122111211212121211222121211122111121121221122221122221212211212122111111111111111111111", "positions_angstrom": [[4.132, 8.754, 5.771], [2.688, 8.373, 5.07], [3.198, 7.437, 13.003], [7.721, 10.191, 6.133], [10.058, 7.408, 11.393], [3.812, 10.216, 6.379], [1.936, 1.716, 5.89], [4.667, 2.093, 10.058], [5.607, 9.356, 10.627], [5.612, 3.394, 6.483], [0.353, 2.418, 7.98], [10.269, 0.332, 6.486], [8.254, 7.881, 8.307], [9.345, 2.633, 10.181], [8.756, 3.938, 7.742], [3.432, 5.638, 8.19], [9.342, 2.672, 8.573], [2.035, 2.252, 10.512], [8.265, 3.818, 15.752], [5.927, 10.336, 18.789], [3.992, 9.08, 10.595], [4.849, 4.779, 10.316], [8.765, 6.858, 15.235], [1.43, 6.38, 9.864], [0.407, 1.832, 6.441], [3.043, 1.366, 8.159], [9.001, 9.326, 8.29], [4.945, 4.82, 6.06], [0.233, 7.231, 5.391], [3.082, 2.044, 14.333], [9.237, 6.753, 5.829], [3.557, 7.902, 9.582], [8.638, 3.799, 6.115], [2.546, 6.866, 8.814], [3.883, 5.871, 6.635], [1.753, 7.31, 5.917], [0.783, 6.32, 11.36], [7.508, 6.824, 14.175], [5.384, 3.082, 12.859], [9.83, 2.774, 5.614], [2.514, 5.866, 5.739], [5.71, 3.415, 8.087], [0.868, 2.798, 15.885], [1.636, 1.71, 14.88], [7.04, 8.724, 5.913], [6.54, 8.076, 14.407], [7.963, 9.089, 11.799], [8.46, 1.379, 8.095], [5.443, 3.464, 9.68], [7.375, 0.862, 10.805], [4.424, 7.41, 6.659], [8.478, 7.629, 11.355], [5.634, 8.903, 5.109], [7.148, 2.754, 16.403], [7.953, 2.319, 11.11], [9.16, 6.843, 7.452], [8.917, 5.226, 5.402], [3.198, 1.462, 9.76], [7.976, 7.34, 9.82], [3.354, 1.25, 6.591], [6.888, 8.104, 7.435], [0.345, 4.832, 11.716], [7.098, 3.296, 5.818], [4.581, 2.198, 6.079], [8.854, 0.055, 7.245], [3.211, 10.431, 10.268], [7.829, 6.617, 12.513], [1.863, 7.658, 7.536], [3.16, 7.864, 14.56], [0.621, 1.676, 13.592], [6.7, 10.097, 11.575], [8.114, 7.74, 5.167], [8.722, 1.57, 23.818], [9.394, 3.625, 19.877], [2.302, 5.0, 20.334], [5.913, 1.568, 23.868], [8.723, 5.072, 23.816], [7.471, 4.991, 20.333], [0.983, 3.319, 22.057], [3.478, 8.568, 23.819], [1.951, 7.785, 19.828], [2.948, 10.443, 18.267], [8.725, 5.493, 16.823], [10.017, 10.317, 23.445], [4.624, 8.331, 19.696], [3.272, 3.316, 19.77], [3.473, 1.575, 23.814], [7.158, 6.475, 18.088], [7.35, 1.57, 22.346], [1.229, 8.168, 16.886], [3.514, 6.818, 21.86], [7.566, 8.464, 20.085], [8.728, 8.571, 23.819], [3.333, 4.871, 15.431], [0.212, 5.353, 16.93], [3.47, 5.072, 23.82], [5.912, 5.068, 23.87], [3.508, 3.326, 21.86], [6.357, 3.568, 19.214], [4.767, 6.819, 23.445], [2.002, 4.404, 16.656], [2.101, 5.07, 22.344], [1.301, 1.154, 18.027], [8.447, 6.692, 19.716], [3.589, 6.587, 19.75], [6.233, 3.319, 22.056], [10.02, 6.819, 23.441], [9.47, 7.357, 18.063], [4.922, 2.1, 19.69], [7.656, 2.139, 20.059], [2.553, 2.942, 17.927], [8.759, 3.318, 21.862], [4.976, 1.58, 13.947], [0.931, 6.913, 18.337], [7.35, 5.07, 22.345], [4.216, 0.106, 19.747], [8.762, 10.318, 21.861], [0.663, 5.07, 23.867], [0.025, 2.299, 19.096], [6.185, 8.33, 18.296], [0.662, 1.568, 23.872], [5.919, 8.571, 23.871], [6.236, 10.318, 22.053], [4.762, 3.32, 23.443], [8.005, 1.58, 17.105], [4.882, 7.883, 16.882], [6.238, 6.82, 22.059], [4.77, 10.318, 23.444], [0.986, 10.32, 22.057], [3.512, 10.316, 21.862], [2.397, 1.504, 20.214], [8.762, 6.821, 21.859], [8.909, 10.302, 14.93], [2.105, 8.57, 22.345], [2.099, 1.57, 22.346], [-0.227, 10.377, 17.98], [2.677, 5.9, 17.978], [0.989, 6.821, 22.051], [1.567, 0.439, 15.927], [10.013, 3.318, 23.445], [6.588, 5.528, 14.492], [7.354, 8.57, 22.346], [0.669, 8.568, 23.868], [-0.365, 5.498, 19.759], [6.667, 1.933, 15.05], [3.182, 9.29, 16.248], [9.759, 8.964, 16.409], [8.317, 4.071, 18.272], [6.943, 3.42, 10.486], [4.377, 6.333, 12.998], [8.238, 0.294, 18.889], [6.791, 9.956, 15.313], [3.569, 8.725, 12.111], [7.657, 9.214, 17.187], [8.653, 2.522, 12.535], [4.728, 6.408, 15.221], [5.911, 4.992, 12.193], [1.798, 6.849, 12.492], [5.967, 3.42, 17.261], [0.494, 2.798, 11.722], [6.079, 0.129, 12.971], [4.777, 4.803, 19.558], [9.146, 1.906, 14.646], [4.747, 10.579, 15.396]]}, "notes_on_the_results": {"known_limit": "Where our DFT code holds a lanthanide's 4f shell in the core, it uses pslibrary's PAW files with an added f projector. That projector was set by agreement with VASP, so a repeat in VASP isn't wholly independent. "}, "run_times": ["melt and quench of 2 cells with the learned potential PET-MAD, 64 runs (164 atoms): 3,252 to 5,712 s each on 4 vCPUs (AMD EPYC, Intel Xeon).", "r²SCAN relaxation in VASP, 128 runs (164 atoms): 1,380 to 11,804 s each on 16 vCPUs (AMD EPYC, Intel Xeon).", "HSE06 single point in VASP, 4 runs (164 atoms): 1,364 to 2,276 s each on 16 vCPUs (AMD EPYC)."]}